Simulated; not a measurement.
{"formula": "VCl4", "space_group": "P-1", "property": "electric field gradients and quadrupole couplings", "method": {"name": "r²SCAN+U+rVV10 (U = 1 eV on V)", "program": "dft", "known_error": "In our tests on 74 crystals, none a known magnet or with a U, 83 quadrupole couplings lay typically 10% from the measured ones, but small ones can be far off, and in four salts with nearly degenerate d orbitals Fe's Mössbauer splittings were mostly 1.6 to 3 times too large."}, "notes": ["The gradients are for atoms at rest. Vzz is the tensor's principal value of largest size. A coupling is the size of eQVzz/h, for the isotope's tabulated quadrupole moment Q (Stone, IAEA, INDC(NDS)-0833, 2021). A site's number counts its element's sites in the structure's order.", "The gradients are those of the magnetic state, whose order, uneven filling of the orbitals or slight distortion can give a site a gradient or an asymmetry that the structure's symmetry forbids. Where it makes a site's atoms differ, the largest is given. An NQR line leaves out the hyperfine field of that order, which would split it.", "The remaining notes are on the crystal's structure and ground state.", "In our tests on five chlorides and bromides, the gap in r²SCAN with a U was up to 1.5 eV too narrow.", "r²SCAN+U+rVV10 can choose the wrong magnetic order, or give one to a crystal that really has none.", "A U can give moments to a compound with one d electron that really has none, as it does the metal SrVO₃, and VO₂, whose ions really pair."], "caution": "The crystal's structure or ground state is in some doubt; see the notes after the results.", "structure": {"cell": {"a": 6.312, "b": 9.507, "c": 9.526, "alpha": 77.79, "beta": 89.43, "gamma": 89.59}, "sites": [["V", "2i", 0.0769, 0.2505, 0.1326], ["V", "2i", 0.4212, 0.2481, 0.6328], ["Cl", "2i", 0.0656, 0.0669, 0.3067], ["Cl", "2i", 0.0765, 0.5706, 0.8047], ["Cl", "2i", 0.084, 0.81, 0.0419], ["Cl", "2i", 0.1024, 0.3083, 0.5723], ["Cl", "2i", 0.3966, 0.3133, 0.0769], ["Cl", "2i", 0.4182, 0.5789, 0.3026], ["Cl", "2i", 0.427, 0.8078, 0.5495], ["Cl", "2i", 0.4295, 0.0711, 0.8134]], "relaxed_in": "r²SCAN+U+rVV10 (U = 1 eV on V)", "starting_structure": "a calculated one from the Materials Project"}, "values": {"sites": {"V1": {"Vzz_1e21_V_per_m2": 8.04, "asymmetry": 0.03, "isotope": "51V", "quadrupole_coupling_size_MHz": 10.1, "highest_NQR_line_MHz": 2.17}, "V2": {"Vzz_1e21_V_per_m2": 8.11, "asymmetry": 0.07, "isotope": "51V", "quadrupole_coupling_size_MHz": 10.2, "highest_NQR_line_MHz": 2.18}, "Cl1": {"Vzz_1e21_V_per_m2": 9.42, "asymmetry": 0.65, "Vzz_axis": "towards a neighbouring V", "isotope": "35Cl", "quadrupole_coupling_size_MHz": 18.6, "highest_NQR_line_MHz": 9.93}, "Cl2": {"Vzz_1e21_V_per_m2": 9.37, "asymmetry": 0.64, "Vzz_axis": "towards a neighbouring V", "isotope": "35Cl", "quadrupole_coupling_size_MHz": 18.5, "highest_NQR_line_MHz": 9.86}, "Cl3": {"Vzz_1e21_V_per_m2": 9.2, "asymmetry": 0.58, "Vzz_axis": "towards a neighbouring V", "isotope": "35Cl", "quadrupole_coupling_size_MHz": 18.2, "highest_NQR_line_MHz": 9.59}, "Cl4": {"Vzz_1e21_V_per_m2": 9.24, "asymmetry": 0.65, "Vzz_axis": "towards a neighbouring V", "isotope": "35Cl", "quadrupole_coupling_size_MHz": 18.3, "highest_NQR_line_MHz": 9.75}, "Cl5": {"Vzz_1e21_V_per_m2": 9.2, "asymmetry": 0.64, "Vzz_axis": "towards a neighbouring V", "isotope": "35Cl", "quadrupole_coupling_size_MHz": 18.2, "highest_NQR_line_MHz": 9.68}, "Cl6": {"Vzz_1e21_V_per_m2": 9.28, "asymmetry": 0.63, "Vzz_axis": "towards a neighbouring V", "isotope": "35Cl", "quadrupole_coupling_size_MHz": 18.3, "highest_NQR_line_MHz": 9.75}, "Cl7": {"Vzz_1e21_V_per_m2": 9.3, "asymmetry": 0.67, "Vzz_axis": "towards a neighbouring V", "isotope": "35Cl", "quadrupole_coupling_size_MHz": 18.4, "highest_NQR_line_MHz": 9.84}, "Cl8": {"Vzz_1e21_V_per_m2": 9.34, "asymmetry": 0.66, "Vzz_axis": "towards a neighbouring V", "isotope": "35Cl", "quadrupole_coupling_size_MHz": 18.4, "highest_NQR_line_MHz": 9.87}}}, "ground_state": {"method": "r²SCAN+U+rVV10", "program": "dft", "energy_above_hull_meV_per_atom": 13, "magnetic_order": "ferromagnetic", "kind_of_order_is_decided_in_this_method": false}, "notes_on_the_results": {"notes": ["By Löwdin's projections, Cl1's p orbital along the axis of Vzz holds 1.64 electrons, and the two across it 1.84 each on average; Cl2's p orbital along the axis of Vzz holds 1.64 electrons, and the two across it 1.84 each on average; Cl8's p orbital along the axis of Vzz holds 1.64 electrons, and the two across it 1.84 each on average. These counts move charge from anions to cations, so they compare only between sites with like neighbours, and to about 0.03 electron. In our tests such counts followed large changes of a gradient, but not always those of about 10%.", "The remaining notes are on the crystal's structure and ground state.", "The crystal lies 13 meV per atom above another structure of this formula, one built by analogy with a form of NbCl₄, in space group P2/m.", "The magnetic order is undecided, since the lowest states are too close to rank with confidence.", "The gap depends on the order: in r²SCAN+U+rVV10 and on the same k-points, another state, with opposed spins and no net moment, has a gap that is 0.10 eV wider.", "The electrons with a U may settle in several states, and this is the lowest that a search found in this cell."]}, "run_times": {"this_property": ["r²SCAN+U+rVV10 single point with electric field gradients (20 atoms, 72 k-points, spin-polarised): 66 s on 16 vCPUs (AMD EPYC).", "r²SCAN+U+rVV10 single point (20 atoms, 72 k-points, spin-polarised): 61 s on 16 vCPUs (AMD EPYC).", "Together these used 34 vCPU-minutes."]}}